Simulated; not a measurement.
{"formula": "MnAg2Au9", "space_group": "P4/mmm", "property": "Bader charges", "method": {"name": "r²SCAN, with Bader's analysis of the density", "program": "our DFT code", "known_error": "In our tests on over 100 crystals, our DFT code's and VASP's mean charges of an element differed by 0.01 e in the median, and by about 0.3 e at most, in perchlorates, where our DFT code's match a calculation with all the electrons."}, "notes": ["Sites are numbered by element in the order of the structure's list, and are given only where an element's atoms differ by 0.05 e or more.", "A Bader charge is not an oxidation state: in a salt it's usually smaller, and in an alloy it also counts how the atoms share the space.", "Our own script averages the atoms' charges, and gives any maximum of the density on a bond between two like atoms of a non-metal or metalloid to those atoms.", "Electrons between the atoms, as in an electride, count as an atom's unless the density has a maximum there.", "The values leave out spin–orbit coupling.", "The remaining notes are on the crystal's structure and ground state.", "r²SCAN can give a metal moments that are too large, or that the real one lacks, and can choose the wrong order."], "caution": "The crystal's structure or ground state is in some doubt; see the notes after the results.", "structure": {"cell": {"a": 4.121, "c": 12.221}, "sites": [["Mn", "1a", 0, 0, 0], ["Ag", "2g", 0, 0, 0.3327], ["Au", "1c", 0.5, 0.5, 0], ["Au", "2e", 0, 0.5, 0.5], ["Au", "2h", 0.5, 0.5, 0.332], ["Au", "4i", 0, 0.5, 0.1628]], "relaxed_in": "r²SCAN", "starting_structure": "a calculated one from the Alexandria database"}, "values": {"mean_charges_e": {"Mn": 1.1, "Ag": 0.29, "Au": -0.19}, "charges_of_unlike_sites_e": {"Au1": -0.31, "Au2": -0.1, "Au3": -0.11, "Au4": -0.24}, "mean_basin_volumes_Å3": {"Mn": 11.1, "Ag": 15.2, "Au": 18.4}}, "ground_state": {"method": "r²SCAN", "program": "our DFT code", "energy_above_hull_meV_per_atom": 9, "magnetic_order": "antiferromagnetic"}, "notes_on_the_results": {"notes": ["The remaining notes are on the crystal's structure and ground state.", "In its magnetic order, a distortion strains the crystal by up to 0.3%, which is averaged out in the structure that is given."]}, "run_times": {"this_property": ["Our DFT code, r²SCAN single point with Bader charges (24 atoms, 240 k-points, spin-polarised): 81 s on 16 vCPUs (AMD EPYC)."]}}